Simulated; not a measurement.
{"formula": "TlZnInBr4", "space_group": "P2_1/m", "property": "orbital make-up of the electronic states", "method": {"name": "r²SCAN+rVV10, with Löwdin's projections of the states", "program": "our DFT code", "known_error": "In our tests on 61 crystals, our DFT code and VASP agreed within 0.05 eV on a centre and 1 point on a share nine times in ten, but another choice of orbitals often changes a share by 10 to 60% of itself, and typically moves a centre by 0.1 eV, or by 0.3 for an early metal's d and 0.7 for a metal's p."}, "notes": ["Our DFT code projects the states on free atoms' orbitals, made orthogonal by Löwdin's method, and our own script averages over energy, so counts and shares are approximate.", "A shell's centre is the mean energy of the middle 80% of its filled states, over all its element's atoms, and its marks are the means around their 10% and 90% points. Its count includes its share of the bonds, so a formally empty shell has one too.", "In our tests against measurement (in arXiv:1505.05245 and arXiv:2007.11150), r²SCAN put the d states of Zn and Cd 1.6 to 3.2 eV too high.", "Energies are from the valence-band top, and states are counted down to −17 eV. A shell may have gaps between its marks, so its centre is a mean and needn't be a level. Weight in a distant band can pull a mark far out, and the centre too.", "The shares of the highest filled and the lowest empty state are means over any states that are degenerate with them. Those within 0.3 eV can differ, since a flatter band nearby can outweigh that state.", "The rest of the states lies in shells that aren't named, such as most elements' outer s, or in no orbital, as between the atoms. Most metals' empty p shells aren't projected on, so their neighbours' counts and shares take in part of that weight.", "These states are calculated without spin–orbit coupling, which would split Br 4p, In 5p and Tl 6p.", "The remaining notes are on the crystal's structure and ground state.", "Without spin–orbit coupling, the gap in r²SCAN+rVV10 of a halide of Tl or Pb is typically about 10% too narrow.", "With spin–orbit coupling a gap in r²SCAN+rVV10 is usually too narrow, so it needn't be nearer the real one than the gap without."], "values": {"filled_shells": {"Tl 6s": {"electrons_per_atom": 2.0, "centre_eV": -3.81, "lower_mark_eV": -5.0, "upper_mark_eV": -0.9}, "Tl 6p": {"electrons_per_atom": 0.8, "centre_eV": null, "lower_mark_eV": null, "upper_mark_eV": -1.4}, "Zn 3d": {"electrons_per_atom": 10.0, "centre_eV": -6.14, "lower_mark_eV": -6.2, "upper_mark_eV": -5.4}, "In 5s": {"electrons_per_atom": 2.0, "centre_eV": -2.05, "lower_mark_eV": -4.3, "upper_mark_eV": -0.2}, "In 5p": {"electrons_per_atom": 0.8, "centre_eV": null, "lower_mark_eV": null, "upper_mark_eV": -1.3}, "Br 4p": {"electrons_per_atom": 5.5, "centre_eV": -2.08, "lower_mark_eV": -4.3, "upper_mark_eV": -0.9}}, "shares_within_0.3_eV_of_the_valence_band_top_percent": {"Br 4p": 51, "In 5s": 41, "Tl 6s": 3, "In 5p": 1, "Tl 6p": 1, "Zn 3d": 1, "the rest": 2}, "shares_within_0.3_eV_of_the_conduction_band_bottom_percent": {"Tl 6p": 50, "In 5p": 28, "Br 4p": 6, "the rest": 15}, "shares_of_the_highest_filled_state_percent": {"Br 4p": 52, "In 5s": 45, "Zn 3d": 1, "In 5p": 1, "the rest": 1}, "shares_of_the_lowest_empty_state_percent": {"Tl 6p": 60, "In 5p": 24, "Br 4p": 4, "the rest": 11}}, "structure": {"cell": {"a": 6.914, "b": 7.256, "c": 9.336, "beta": 109.62}, "sites": [["Tl", "2e", 0.1979, 0.25, 0.0363], ["Zn", "2e", 0.7965, 0.25, 0.2167], ["In", "2e", 0.2833, 0.25, 0.5795], ["Br", "2e", 0.5691, 0.25, 0.3598], ["Br", "2e", 0.6283, 0.25, 0.9458], ["Br", "4f", -0.0295, 0.0075, 0.7121]], "relaxed_in": "r²SCAN+rVV10", "starting_structure": "a calculated one from the Alexandria database"}, "ground_state": {"method": "r²SCAN+rVV10", "program": "our DFT code", "energy_above_hull_meV_per_atom": 4, "magnetic_order": "none"}, "notes_on_the_results": {"notes": ["Part of Tl 6p lies far down, among the s bands, which pull its lower mark down to −14.5 eV, and can pull its centre too, which comes out at −4.48 eV, so neither is given as a value.", "Part of In 5p lies far down, among the s bands, which pull its lower mark down to −14.5 eV, and can pull its centre too, which comes out at −4.50 eV, so neither is given as a value."]}, "run_times": {"this_property": ["Our DFT code, r²SCAN+rVV10 single point with density of states (14 atoms, 48 k-points, 504-point k-mesh for the density of states): 40 s on 16 vCPUs (AMD EPYC)."]}}